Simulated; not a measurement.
{"formula": "La6OsPt2Cl3", "space_group": "C2/m", "property": "relaxed structure and formation energy", "method": {"name": "r²SCAN+rVV10", "program": "our DFT code"}, "notes": ["A learned potential took the relaxation's first steps, and DFT finished it. No distortion of lower symmetry was looked for, except any that an order of spins or orbitals brings, so the crystal may be unstable against one.", "The values with spin–orbit coupling rest on a further run, with no atom moved. All the others leave it out. In our tests on six compounds, our DFT code and VASP differed by 0.01 eV per atom on average in the coupling's effect on the formation energy.", "The hull is built from a list of measured and predicted phases of these elements, in the same method. Most of those were relaxed by a learned potential and then loosely by DFT, which in a few left the potential's cell as it was.", "In our tests the cohesive energies of 22 transition metals missed by 0.4 eV per atom on average, and a compound carries its elements' errors in proportion.", "The states at the Fermi level are averaged over about 0.1 eV.", "A label such as La1 counts that element's sites, in the structure's order.", "The formation energy is relative to double hcp La, hcp Os, fcc Pt and Cl₂ molecules.", "Our list of phases has no other structure of this formula, so none was compared."], "values": {"formation_energy_eV_per_atom": -1.488, "energy_above_hull_meV_per_atom": 0, "cohesive_energy_eV_per_atom": 5.67, "band_gap_eV": 0.0, "states_at_fermi_level_per_eV_per_atom": 0.64, "unenhanced_sommerfeld_coefficient_mJ_per_K2_per_mol_of_atoms": 1.51, "density_g_per_cm3": 7.41, "volume_Å3_per_atom": 28.39, "magnetic_order": "none", "formation_energy_with_spin_orbit_eV_per_atom": -1.471, "band_gap_with_spin_orbit_eV": 0.0, "states_at_fermi_level_with_spin_orbit_per_eV_per_atom": 0.66, "dimensions_of_bonding": 3, "is_polar": false, "nearest_neighbours_Å": {"La–Os": 2.81, "La–Pt": 2.92, "La–Cl": 3.19}, "neighbours": {"La1": "1 Os at 2.81 Å, 2 Pt at 2.93 Å, 3 Cl (2 at 3.19 and 1 at 3.31 Å) and 5 La (2 at 3.92, 2 at 4.03 and 1 at 4.07 Å)", "La2": "1 Os at 2.82 Å, 2 Pt at 2.92 Å, 3 Cl (2 at 3.21 and 1 at 3.34 Å) and 5 La at 3.92 to 4.09 Å", "Os": "6 La (2 at 2.81 and 4 at 2.82 Å) [octahedron]", "Pt": "6 La (4 at 2.92 and 2 at 2.93 Å) [octahedron, angles 84 to 94°]", "Cl1": "6 La (4 at 3.21 and 2 at 3.31 Å) [ClLa₆ octahedron, angles 78 to 102°]", "Cl2": "6 La (2 at 3.19, 2 at 3.21 and 2 at 3.34 Å) [ClLa₆ octahedron, angles 78 to 101°]"}, "lowest_mixture_of_other_formulas": [{"formula": "La8OsPt3Cl4", "space_group": "R-3m", "share_of_atoms": 0.667, "formation_energy_eV_per_atom": -1.519, "structure_is_from": "Alexandria"}, {"formula": "La4OsPtCl2", "space_group": "P2/m", "share_of_atoms": 0.333, "formation_energy_eV_per_atom": -1.396, "structure_is_from": "Alexandria"}], "energy_above_that_mixture_meV_per_atom": -10}, "structure": {"cell": {"a": 7.241, "b": 12.573, "c": 7.863, "beta": 107.84}, "sites": [["La", "4i", 0.2514, 0, 0.7902], ["La", "8j", 0.231, 0.1606, 0.2111], ["Os", "2a", 0, 0, 0], ["Pt", "4g", 0, 0.3328, 0], ["Cl", "2d", 0, 0.5, 0.5], ["Cl", "4h", 0, 0.1632, 0.5]], "relaxed_in": "r²SCAN+rVV10", "before_relaxation": {"source": "a calculated one from the Alexandria database", "space_group": "C2/m", "cell": {"a": 7.316, "b": 12.685, "c": 7.998, "beta": 107.69}, "sites": [["La", "4i", 0.2528, 0, 0.7936], ["La", "8j", 0.2292, 0.1605, 0.2067], ["Os", "2a", 0, 0, 0], ["Pt", "4g", 0, 0.3329, 0], ["Cl", "2d", 0, 0.5, 0.5], ["Cl", "4h", 0, 0.1615, 0.5]]}}, "notes_on_the_results": {"notes": ["Through its 3 Cl, each La shares edges with 3 La, and corners with 9 La (La–Cl–La 78 to 180°). That count leaves out Os and Pt.", "The relaxed crystal is itself among the listed phases, one from Alexandria.", "No lower state came from starting with parallel or opposed spins."], "on_the_method": {"known_error": "On compounds with a large volume per atom in our tests, it missed measured formation enthalpies by 0.06 eV per atom and volumes by 1.7% on average. Its competing phases and elements may have used any of our builds. Put on one zero, their energies agreed within 0.13 meV per atom in nine of ten, but about one magnetic run in fifty ended in another state."}}, "run_times": {"relaxation_and_ground_state": ["The learned potential PET-MAD, first guess at the structure, which DFT may not use (12 atoms): 15 s on 4 vCPUs (AMD EPYC).", "Our DFT code, r²SCAN+rVV10 single point (12 atoms, 30 k-points, spin-polarised): 49 s on 4 vCPUs (Intel Xeon).", "Our DFT code, r²SCAN+rVV10 single point, 11 runs: from 10 s (12 atoms, 120 k-points, light settings) to 51 s (24 atoms, 60 k-points, spin-polarised, light settings) on 16 vCPUs (Intel Xeon), summing to 4.6 min.", "Our DFT code, r²SCAN+rVV10 relaxation (12 atoms, 5×5×5 k-mesh, 6 steps): 25 s on 16 vCPUs (Intel Xeon).", "Our DFT code, r²SCAN+rVV10 single point with band energies (12 atoms, 180 k-points, bands at 215 k-points): 31 s on 16 vCPUs (Intel Xeon).", "Our DFT code, r²SCAN+rVV10 single point with density of states (12 atoms, 4×4×4 k-mesh, 8×8×8 k-mesh for the density of states): 16 s on 16 vCPUs (Intel Xeon).", "Our DFT code, r²SCAN+rVV10+SOC single point with density of states (12 atoms, 4×4×4 k-mesh, 8×8×8 k-mesh for the density of states): 99 s on 16 vCPUs (Intel Xeon).", "Together these used 2.1 vCPU-hours."]}}